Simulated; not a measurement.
{"formula": "Ba2YTaO6", "space_group": "I4/m", "property": "point defect", "of": {"defect": "Cr on Ta's site"}, "method": {"name": "r²SCAN supercell at one k-point, searched from several starting structures in PBEsol, corrected for its size, and set against HSE06's band edges", "program": "VASP 6.6.1, with our DFT code for the band edges and the permittivity, and pydefect 0.10.1 for the correction", "known_error": "Twenty-nine levels of Ti to Cu, nearly all in tetrahedral semiconductors, were 0.2 eV from measured ones on average, but both in gaps of over 3.5 eV were 0.8 too high; formation energies were 0.5 eV off for Schottky and Frenkel pairs, nearly all in halides, and a like calculation of neutral oxygen vacancies was 0.8 eV off."}, "notes": ["Charges from +1 to −3 were calculated, in a supercell of 60 atoms whose images lie 10.3 Å apart. There, at one mean-value k-point, away from Γ, VASP relaxed 26 defect structures with PBEsol, and then, with r²SCAN, the best at each charge that the defect held. A relaxation stops, often at its first step in the second functional, once it is predicted to gain under 4 meV more in the first or 8 meV in the second, and that gain is counted. One that runs out of steps may have up to 50 meV left. The size correction (after Kumagai and Oba) uses a static permittivity of 34 to 36 by axis.", "The band edges are HSE06's, by our DFT code, 5.1 eV apart. Aligned by the mean electrostatic potential, HSE06's valence-band top lies 0.73 eV below r²SCAN's, and its conduction-band bottom 0.28 eV above r²SCAN's, whose gap is 4.05 eV with the supercell's settings. These values leave out spin–orbit coupling, which narrows the ground state's gap by 0.07 eV. Unless it is said below, a deep level stays put while those edges move, so its depth changes by that edge's shift.", "Only the nearest neighbours are listed, so longer bonds may be left out.", "The remaining notes are on the crystal's structure and ground state.", "In a wide-gap oxide of Ti, V, Nb, Ta, Mo or W, the gap in r²SCAN is typically 0 to 15% below the measured edge of absorption, by our tests."], "caution": "Some of these results are doubtful; see the notes after them.", "values": {"stable_charges": null, "transition_levels": null, "formation_energy_with_fermi_level_at_valence_band_top_eV": null, "formation_energy_with_fermi_level_in_mid_gap_eV": null}, "structure": {"cell": {"a": 5.965, "c": 8.48}, "sites": [["Ba", "4d", 0, 0.5, 0.25], ["Y", "2a", 0, 0, 0], ["Ta", "2b", 0, 0, 0.5], ["O", "4e", 0, 0, 0.2645], ["O", "8h", 0.2394, 0.29, 0]], "relaxed_in": "r²SCAN", "starting_structure": "a calculated one from the Materials Project"}, "ground_state": {"method": "r²SCAN", "program": "our DFT code", "energy_above_hull_meV_per_atom": 0, "magnetic_order": "none"}, "notes_on_the_results": {"notes": ["The defect's levels aren't settled, since at a charge of −3 a run didn't finish or didn't settle.", "The study goes on without counting those runs of the defect, so none of the numbers below is settled. That leaves no calculated state at a charge of −3, though one there may be stable. It may lie far lower, so any formation energy below may be far too high, and any charge beyond those that were calculated is a guess. As the Fermi level rises through the gap, the defect's charge goes from +1 to 0, then −1, then −2. (+1/0) lies 1.48 eV above the valence-band top and 3.58 eV below the conduction-band bottom. (0/−1) lies 1.96 eV above the valence-band top and 3.10 eV below the conduction-band bottom. (−1/−2) lies 2.69 eV above the valence-band top and 2.38 eV below the conduction-band bottom. A missing state could only deepen the donor level.", "At a charge of +1, it has 6 O at 1.85 to 1.87 Å, where Ta had 6 O at 2.00 Å. At a charge of 0, with one unpaired electron and 83% of the atoms' spin on one Cr, it has 6 O at 1.83 to 1.96 Å, where Ta had 6 O at 2.00 Å. At a charge of −1, with two unpaired electrons and 93% of the atoms' spin on one Cr, it has 6 O at 1.93 to 2.01 Å, where Ta had 6 O at 2.00 Å. At a charge of −2, with three unpaired electrons and 98% of the atoms' spin on one Cr, it has 6 O at 2.02 Å, where Ta had 6 O at 2.00 Å.", "Formation energy, not settled: 0.48 eV with the Fermi level in mid-gap (−0.43 eV at the valence-band top and −4.42 eV at the conduction-band bottom), under the conditions of growth that favour the defect most, with chemical potentials, counted from the elements at 0 K, of −3.60 eV for Cr and −8.11 eV for Ta, in equilibrium with solid Ba₃Cr₂O₈ from the Materials Project and solid BaY₂O₄ from the Materials Project. Where the energy is below zero, the defect would form until it had moved the Fermi level.", "At a charge of −2 the defect can capture a hole from the valence-band top, which frees 2.69 eV. Its luminescence isn't settled, since its levels aren't, so these numbers are only for information. The atoms then move, by 2.0 amu^½ Å in mass-weighted distance, and give 0.87 eV to phonons, so the emission peaks at 1.82 eV. Of that relaxation, 0.40 eV is the correction for the cell's size, mostly for the ions' polarisation beyond it. The motion and its forces are only those within the cell. By the forces that set off that motion, the phonons' mean energy is 70 meV, and so the Huang–Rhys factor is 12. That makes the band 0.58 eV wide at half its height in the cold, and 0.62 eV at 300 K. The two states' parabolas cross 0.95 eV up, which is the classical barrier to capture without light. Any error in HSE06's gap passes into these energies.", "At a charge of −1 at least one starting structure didn't settle, or rearranged the whole cell, and is left out. Where Cr has a partly filled d or f shell, its levels are less sure, since r²SCAN misplaces such a shell."]}, "run_times": {"this_property": ["Our DFT code, HSE06 single point with band energies (10 atoms, 4×4×4 k-mesh, bands at 2 k-points): 33 s on 16 vCPUs (Intel Xeon).", "Our DFT code, r²SCAN single point with band energies (10 atoms, 5×5×5 k-mesh, bands at 4 k-points): 14 s on 4 vCPUs (Intel Xeon).", "Our DFT code, r²SCAN DFPT Γ-point phonons, permittivity and Born charges with their ground state (10 atoms, 4×4×4 k-mesh, further k-points of its own for the field's response): 20 s on 16 vCPUs (AMD EPYC).", "pydefect, finite-size charge corrections, 25 runs: 2 to 3 s each on 4 vCPUs, summing to 60 s.", "Its runs, timed or not, include those on the perfect crystal, and any on an element, but not those behind its hull of competing phases."]}}